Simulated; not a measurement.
{"formula": "Y3Au2Si4", "space_group": "C2/m", "property": "plasma frequency and Fermi velocity", "method": {"name": "r²SCAN", "program": "The DFT code and BoltzTraP2 26.3.1", "known_error": "In our tests on 28 metals, its plasma frequencies missed the measured ones by 13% in the median and were mostly too high, most of all in the magnets Fe and FeSn, at 1.7 and 2.6 times the measured."}, "notes": ["BoltzTraP2 interpolated the bands from 897 irreducible k-points. The sums over the Fermi surface are at 300 K, without spin–orbit coupling. The plasma frequency is Drude's, unscreened. All electrons are taken to have one mean free path λ, which isn't calculated. Correlations that make electrons heavier are left out."], "structure": {"cell": {"a": 10.805, "b": 4.189, "c": 8.185, "beta": 101.46}, "sites": [["Y", "2a", 0, 0, 0], ["Y", "4i", 0.3357, 0, 0.3288], ["Au", "4i", 0.3883, 0, 0.7205], ["Si", "4i", 0.0545, 0, 0.3912], ["Si", "4i", 0.2765, 0, 0.9466]], "relaxed_in": "r²SCAN", "starting_structure": "a calculated one from the Open Quantum Materials Database"}, "values": {"plasma_frequency_eV": 3.4, "rms_fermi_velocity_1e5_m_per_s": 4.89, "resistivity_times_mean_free_path_1e-16_ohm_m2": 22.7, "lowest_plasma_frequency_eV": 2.98, "highest_plasma_frequency_eV": 3.93, "resistivity_times_mean_free_path_along_best_axis_1e-16_ohm_m2": 18.4, "resistivity_times_mean_free_path_along_worst_axis_1e-16_ohm_m2": 27.5}, "ground_state": {"method": "r²SCAN", "program": "dft", "energy_above_hull_meV_per_atom": 0, "magnetic_order": "none"}, "notes_on_the_results": {"notes": ["The plasma frequency is 3.93 eV along b, 3.22 at 6° from a and 2.98 at 6° from the normal to the ab plane, with a root mean square of 3.40. On their own k-mesh, these sums have 0.37 states per eV and atom at the Fermi level.", "The resistivity times λ is 18.4 × 10⁻¹⁶ Ω m² along b, 24.2 at 6° from the normal to the bc plane and 27.5 at 6° from c, with a harmonic mean of 22.7."]}, "run_times": {"this_property": ["r²SCAN single point with band energies, 5 runs (9 atoms, 240 k-points): from 10 s (bands at 128 k-points) to 20 s (bands at 353 k-points) on 16 vCPUs (AMD EPYC), summing to 82 s.", "BoltzTraP2, band interpolation and Boltzmann transport, 3 runs (9 atoms, 4 bands): from 3 s (128 irreducible k-points) to 6 s (897 irreducible k-points) on 4 vCPUs (AMD EPYC), summing to 13 s.", "Together these used 23 vCPU-minutes."]}}